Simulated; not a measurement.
{"formula": "BaMgAu2Ga", "space_group": "I-4m2", "property": "Bader charges", "method": {"name": "r²SCAN, with Bader's analysis of the density", "program": "our DFT code", "known_error": "In our tests on over 100 crystals, our DFT code's and VASP's mean charges of an element differed by 0.01 e in the median, and by about 0.3 e at most, in perchlorates, where our DFT code's match a calculation with all the electrons."}, "notes": ["A Bader charge is not an oxidation state: in a salt it's usually smaller, and in an alloy it also counts how the atoms share the space.", "Our own script averages the atoms' charges, and gives any maximum of the density on a bond between two like atoms of a non-metal or metalloid to those atoms.", "Electrons between the atoms, as in an electride, count as an atom's unless the density has a maximum there.", "The values leave out spin–orbit coupling."], "values": {"mean_charges_e": {"Ba": 1.31, "Mg": 1.5, "Au": -1.47, "Ga": 0.13}, "mean_basin_volumes_Å3": {"Ba": 26.6, "Mg": 7.2, "Au": 33.1, "Ga": 20.0}}, "structure": {"cell": {"a": 4.454, "c": 12.108}, "sites": [["Ba", "2a", 0, 0, 0], ["Mg", "2c", 0, 0.5, 0.25], ["Au", "4e", 0, 0, 0.3763], ["Ga", "2d", 0, 0.5, 0.75]], "relaxed_in": "r²SCAN", "starting_structure": "a calculated one from the Alexandria database"}, "ground_state": {"method": "r²SCAN", "program": "our DFT code", "energy_above_hull_meV_per_atom": 47, "magnetic_order": "none"}, "run_times": {"this_property": ["Our DFT code, r²SCAN single point with Bader charges (5 atoms, 800 k-points): 18 s on 4 vCPUs (AMD EPYC)."]}}